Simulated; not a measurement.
{"formula": "AgCuF5", "space_group": "P-1", "property": "lattice thermal conductivity", "of": {"temperature_K": 300}, "method": {"name": "harmonic phonons by finite displacements in r²SCAN", "program": "Our DFT code for the forces and phonopy 4.13 for the interpolation, with our own scripts for the force constants and sums", "known_error": "In our tests of r²SCAN, 11 of 136 crystals with a measured structure had an imaginary mode, and in 7 crystals whose lowest mode was at 20i to 73i cm⁻¹, VASP's lay within 9 cm⁻¹ of it."}, "notes": ["Wavevectors q are in the reciprocal axes of the conventional cell.", "The remaining notes are on the crystal's structure and ground state.", "r²SCAN can choose the wrong magnetic order, or give one to a crystal that really has none."], "caution": "The crystal's structure or ground state is in some doubt; see the notes after the results.", "structure": {"cell": {"a": 3.766, "b": 5.315, "c": 5.154, "alpha": 93.9, "beta": 108.16, "gamma": 106.84}, "sites": [["Ag", "1a", 0, 0, 0], ["Cu", "1g", 0, 0.5, 0.5], ["F", "1h", 0.5, 0.5, 0.5], ["F", "2i", 0.0571, 0.3182, 0.8036], ["F", "2i", 0.2409, 0.8298, 0.7485]], "relaxed_in": "r²SCAN", "starting_structure": "a calculated one, made by putting other elements into a structure from the Materials Project or the Crystallography Open Database and relaxing it with the learned potential PET-OMat"}, "values": {"conductivity_W_per_m_K": null}, "ground_state": {"method": "r²SCAN", "program": "our DFT code", "energy_above_hull_meV_per_atom": 0, "magnetic_order": "antiferromagnetic"}, "notes_on_the_results": {"notes": ["No conductivity was calculated, since the Boltzmann equation needs every phonon to be real.", "There are imaginary modes at 1 of the 8 wavevectors that were calculated. The lowest calculated mode is 25i cm⁻¹ at q = (1/2, 1/2, 1/2). It has 100% of its kinetic energy on F. F moves furthest. So the crystal would probably distort at 0 K, unless zero-point motion prevents it. Heat can make such a structure stable, which harmonic phonons can't show.", "The remaining notes are on the crystal's structure and ground state.", "Without a U, the gap in r²SCAN of a compound with moments on an open d shell can be several times too narrow."]}, "run_times": {"this_property": ["Our DFT code, r²SCAN single point, 118 runs (spin-polarised): from 15 s (14 atoms, 360 k-points) to 2.5 min (28 atoms, 180 k-points) on 16 vCPUs, summing to 2.4 h.", "Our DFT code, PBEsol+U single point, 4 runs (14 atoms, spin-polarised): from 11 s (36 k-points, light settings) to 34 s (60 k-points) on 4 vCPUs (Intel Xeon), summing to 80 s.", "Our DFT code, PBEsol+U single point (14 atoms, 240 k-points, spin-polarised): 28 s on 16 vCPUs (Intel Xeon).", "Our DFT code, PBEsol+U search for the lowest filling of the orbitals, 2 runs (14 atoms, 18 k-points, spin-polarised, light settings): 8 to 33 s each on 4 vCPUs (Intel Xeon).", "Our DFT code, PBEsol+U relaxation, 3 runs (14 atoms, 120 k-points, spin-polarised): from 40 s (2 steps) to 2.2 min (22 steps) on 16 vCPUs, summing to 3.9 min.", "Our DFT code, PBEsol+U single point with band energies, 2 runs (14 atoms, 240 k-points, spin-polarised): 13 s (bands at 45 k-points) and 42 s (bands at 190 k-points) on 16 vCPUs.", "Our DFT code, PBEsol+U DFPT permittivity and Born charges with their ground state (14 atoms, 144 k-points, further k-points of its own for the field's response, spin-polarised): 72 s on 16 vCPUs (Intel Xeon).", "phonopy, phonon spectrum and thermal properties from given force constants (7 atoms): 3 s on 4 vCPUs (AMD EPYC).", "phonopy, phonon density of states from given force constants (7 atoms): 2 s on 4 vCPUs (AMD EPYC).", "Together these used 40 vCPU-hours."]}}